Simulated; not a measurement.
{"formula": "SnSe5", "space_group": "C2/m", "property": "surface energy and band edges", "of": {"face": "(4 0 -1)", "terminations": ["Se, with Se at 1.46 Å, Se at 1.87 Å and Se at 3.00 Å beneath it as cut", "Se, with Se at 1.54 Å, Sn at 1.91 Å and Se at 3.01 Å beneath it as cut"]}, "method": {"name": "r²SCAN+rVV10 on a slab, with HSE06 for the band edges that are marked so", "program": "dft", "known_error": "In our tests on ten faces, ionisation energies were on average 0.4 eV off in HSE06 and 0.8 in r²SCAN, and up to 1.1 and 1.7 too low (MgO), and seven faces' affinities 0.3 and 0.4 eV off on average, and up to 0.9 and 1.2; the surface energy is untested."}, "notes": ["The band edges are the crystal's own, and leave out the face's states in the gap, which either side may hold.", "Layers, chains or molecules can stay where the learned potential left them, with forces under the limit, so the outer atoms' moves are unsure.", "The cut isn't flat, but goes round some atoms.", "The cut breaks 2.0 Se–Se (2.66 Å) and 2.0 Sn–Se (2.71 Å) bonds per nm², for the two new faces together.", "The slab's two sides differ, so its energy and stress are their means, and any pair of numbers is in the order of the terminations.", "The slab is bare and stoichiometric. A learned potential (PET-OMat) chose its cut and starting positions, from which r²SCAN+rVV10 relaxed it, with its middle held. A reconstruction may have been missed.", "The values leave out spin–orbit coupling."], "caution": "Some of these results are doubtful; see the notes after them.", "structure": {"cell": {"a": 12.601, "b": 3.793, "c": 6.462, "beta": 100.25}, "sites": [["Sn", "2a", 0, 0, 0], ["Se", "2d", 0, 0.5, 0.5], ["Se", "4i", 0.127, 0, 0.3845], ["Se", "4i", 0.372, 0, 0.1244]], "relaxed_in": "r²SCAN+rVV10", "starting_structure": "a calculated one from the Open Quantum Materials Database", "slab": {"atoms": 42, "thickness_A": 21.0, "surface_cell": {"a": 3.79, "b": 13.47, "gamma": 81.9}}}, "values": {"mean_surface_energy_J_per_m2": 0.34, "ionisation_energy_eV": [6.04, 6.15], "electron_affinity_eV": [5.55, 5.65], "ionisation_energy_hse06_eV": [6.28, 6.3], "electron_affinity_hse06_eV": [5.5, 5.53], "filled_surface_states_above_valence_top_eV": 0.2, "mean_tensile_surface_stress_averaged_over_directions_N_per_m": -0.1, "outer_atoms_move_out_from_slab_middle_A": [{"Se": 0.16}, {"Se": -0.61}]}, "ground_state": {"method": "r²SCAN+rVV10", "program": "dft", "energy_above_hull_meV_per_atom": 102, "magnetic_order": "none"}, "notes_on_the_results": {"notes": ["Relaxing moves Se atoms by up to 1.1 Å, so the values are of a face that has rearranged, and may no longer end as it was cut.", "The surface stress isn't converged with thickness: a thinner slab gives 0.1 N/m.", "Another cut of this face, which the learned potential puts about as low or lower, wasn't calculated to the end or failed a check.", "The remaining notes are on the crystal's structure and ground state.", "The crystal's relaxation began in space group P-1 with 6 atoms in the primitive cell, and ended within 0.03 Å of the higher symmetry of space group C2/m.", "In r²SCAN+rVV10, a gap as narrow as this crystal's is often half the real one, or less."]}, "run_times": {"this_property": ["The learned potential PET-OMat, first guess at the structure, which DFT may not use (6 atoms): 8 s on 4 vCPUs (Intel Xeon).", "The learned potential PET-OMat, screening and relaxations of candidate slabs, 3 runs (at most 128 atoms): from 66 s (1 face) to 3.2 min (15 faces) on 16 vCPUs (AMD EPYC), summing to 6.3 min.", "r²SCAN+rVV10 relaxation in a fixed cell, 6 runs (cell with vacuum): from 20 s (24 atoms, 24 k-points, 2 steps) to 2.9 min (42 atoms, 12 k-points, 14 steps) on 16 vCPUs, summing to 6.7 min.", "r²SCAN+rVV10 single point, 17 runs: from 7 s (6 atoms, 240 k-points) to 2.7 min (42 atoms, 75 k-points, cell with vacuum) on 16 vCPUs, summing to 14 min.", "r²SCAN+rVV10 single point with band energies, 3 runs (cell with vacuum): from 48 s (24 atoms, 40 k-points, bands at 35 k-points) to 2.0 min (42 atoms, 24 k-points, bands at 26 k-points) on 16 vCPUs (AMD EPYC), summing to 3.7 min.", "r²SCAN+rVV10 single point with band energies, 2 runs (6 atoms, bands at 1 k-point): 10 s (96 k-points) and 12 s (128 k-points) on 4 vCPUs (AMD EPYC).", "HSE06 single point with band energies (6 atoms, 96 k-points, bands at 10 k-points): 26 s on 16 vCPUs (AMD EPYC).", "HSE06 single point, 3 runs (cell with vacuum): from 61 s (18 atoms, 15 k-points) to 3.9 min (30 atoms, 10 k-points) on 16 vCPUs (AMD EPYC), summing to 6.0 min.", "Together these used 9.9 vCPU-hours.", "These runs were for 4 cuts of its faces together."]}}